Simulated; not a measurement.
{"material": "amorphous Hf₅₈Ti₂₁Si₁₁Y₁₀ oxide", "nominal_atomic_percent": {"Hf": 19.66, "O": 66.1, "Si": 3.73, "Ti": 7.12, "Y": 3.39}, "how_its_cells_were_made": "The learned potential PET-MAD-S 1.6 cooled 6 melts of about 101 atoms (starting temperature 4000 to 4500 K) at 87 to 98 K/ps, with its pressure corrected to DFT's, to 45% of their starting temperature, and then to 300 K in a few ps. VASP, in r²SCAN+rVV10 without spin, then relaxed each glass's atoms and volume at 0 K. Springs kept the hot anions from pairing. So fast a quench leaves more disorder than a real glass has, and the composition may really crystallise or unmix.", "cell": "Number 2 of 6. One cell's values scatter about the glass's.", "atoms_in_the_cell": {"Hf": 20, "O": 66, "Si": 3, "Ti": 7, "Y": 4}, "structure": {"method": "A learned potential's quench, last relaxed in r²SCAN+rVV10 by our DFT code.", "cubic_cell_side_angstrom": 10.671, "positions_angstrom": {"Hf": [[9.74, 0.74, 6.26], [9.27, 7.44, 4.34], [5.94, 6.99, 10.18], [8.5, 2.47, 3.72], [7.63, 8.8, 7.43], [6.58, 1.76, 6.9], [5.2, 10.5, 10.1], [4.41, 8.34, 7.56], [7.04, 5.38, 2.03], [1.68, 9.43, 4.73], [3.84, 8.02, 1.98], [5.89, 3.11, 10.05], [4.94, 9.86, 4.68], [6.2, 6.68, 5.01], [0.06, 3.42, 1.53], [8.93, 4.34, 9.81], [2.66, 6.03, 6.14], [3.95, 4.72, 2.51], [3.04, 4.6, 9.44], [8.64, 0.97, 0.47]], "O": [[7.84, 2.6, 10.19], [5.84, 3.81, 1.48], [7.78, 0.13, 6.94], [1.57, 2.03, 1.09], [3.89, 2.58, 2.61], [2.97, 4.86, 4.44], [4.04, 7.38, 9.45], [1.09, 10.37, 2.96], [7.79, 6.36, 3.63], [7.39, 5.36, 10.54], [1.52, 3.55, 8.74], [7.46, 7.44, 1.13], [9.85, 9.83, 1.19], [3.86, 2.68, 9.62], [5.98, 8.85, 6.15], [5.15, 0.89, 5.9], [10.52, 2.76, 4.73], [10.29, 5.78, 4.71], [4.33, 7.07, 5.76], [8.33, 9.0, 3.06], [3.05, 4.21, 0.74], [0.54, 8.8, 9.62], [1.28, 4.51, 6.29], [9.22, 5.16, 8.15], [8.27, 2.52, 5.93], [1.15, 4.28, 2.92], [8.08, 7.46, 5.96], [6.23, 5.08, 6.12], [6.51, 2.79, 4.02], [10.25, 2.25, 7.6], [5.75, 0.07, 3.04], [5.4, 1.56, 0.65], [3.35, 9.31, 3.48], [8.75, 8.27, 9.22], [5.13, 5.02, 9.54], [5.54, 5.44, 3.52], [5.01, 6.31, 1.25], [5.24, 8.8, 0.72], [6.34, 3.59, 8.01], [7.55, 1.58, 2.12], [3.35, 9.62, 6.02], [9.78, 9.46, 7.28], [1.02, 0.18, 6.07], [3.82, 9.98, 8.6], [3.41, 0.3, 0.44], [2.41, 7.54, 7.59], [10.29, 2.67, 10.22], [1.69, 7.35, 4.81], [9.91, 1.6, 2.09], [10.14, 5.18, 0.47], [6.14, 8.92, 8.88], [2.69, 2.19, 5.51], [10.59, 7.2, 2.56], [8.76, 4.05, 2.39], [9.53, 0.17, 9.48], [9.01, 0.59, 4.36], [2.71, 6.43, 2.46], [1.67, 6.1, 9.87], [1.43, 0.93, 9.03], [3.92, 4.97, 7.45], [2.4, 8.49, 0.65], [10.33, 9.15, 4.59], [7.18, 10.25, 0.53], [5.67, 8.23, 3.39], [5.98, 1.21, 8.79], [6.11, 6.66, 8.03]], "Si": [[0.56, 2.28, 8.91], [9.9, 9.4, 8.89], [5.61, 5.08, 7.66]], "Ti": [[9.95, 10.29, 3.03], [1.1, 6.13, 3.42], [6.82, 9.14, 2.05], [2.21, 7.69, 9.54], [5.78, 1.94, 2.61], [3.37, 2.16, 0.8], [1.67, 3.4, 4.84]], "Y": [[2.88, 0.82, 7.22], [1.32, 10.49, 0.51], [9.74, 4.27, 6.33], [9.65, 7.48, 0.56]]}}, "density": {"method": "The volume that VASP's r²SCAN+rVV10 gave after the learned potential's quench.", "known_error": "It was 4% from the measured density (root mean square) in 45 oxide glasses and dense films.", "g_per_cm3": 7.38}, "thermal_conductivity": {"method": "Calculated by the harmonic theory of Allen and Feldman, in r²SCAN+rVV10 without spin, by our plane-wave PAW DFT code. That relaxed the cell's atoms again at its volume, to 0.003 eV/Å, and found its force constants by perturbation theory, at 500 eV and Γ. They were interpolated to 4×4×4 wavevectors, with the long-ranged forces of the Born charges. A mode's diffusivity sums its couplings to the others by the heat flux, and we gave that sum's delta function a Gaussian's standard deviation of 1.2 meV, which is four spacings of the lower half of the modes. The modes have Bose–Einstein statistics, and the structure is frozen at every temperature. Anharmonicity, the long free paths of sound waves, any electrons' heat and a film's interfaces are left out.", "known_error": "It usually reads low, and it failed its check on films. For about 55 bulk oxide glasses at room temperature, it gave a median 0.8 of the measured value, and 0.65 to 1.1 for eight in ten. About a quarter of those were measured as diffusivities, which we multiplied by our own heat capacities. For 19 oxide and nitride films the median was 0.8 too, but that range was 0.5 to 1.6, and it predicted the changes between one laboratory's films no better than assuming none. In–Zn and In–Ga–Zn oxides read 0.45 to 0.75, and no oxide of Hf or Zr could be checked. Other temperatures are nearly unchecked, and the cold values can be much lower still, as Si₃N₄'s was at 100 K.", "at_300_k_w_per_m_k": 0.82, "along_x_y_and_z_at_300_k_w_per_m_k": [0.841, 0.82, 0.798], "by_temperature_w_per_m_k": {"100 K": 0.389, "150 K": 0.546, "200 K": 0.667, "250 K": 0.755, "300 K": 0.82, "400 K": 0.901, "500 K": 0.947, "600 K": 0.975}}, "dielectric_response": {"method": "Perturbation theory in r²SCAN+rVV10 by our DFT code, on a shifted 2×2×2 mesh, with the ions' part from the harmonic modes at Γ. One soft mode can dominate that part in a cell.", "known_error": "These weren't themselves checked against measurements. In 356 oxide cells both constants were a median 2% above those of a method in VASP, whose static constant erred by about 25% against measured oxides. That one was 1.6 to 1.8 times too high for five of nine films with much La or Zr, and only 0.4 to 0.6 of the four highest measured constants, those of Nb₂O₅, SrTa₂O₆, LaLuO₃ and a bismuth borate.", "electronic_dielectric_constant": 4.34, "static_dielectric_constant": 20.8, "mean_born_charges_e": {"Hf": 4.97, "O": -2.41, "Si": 3.64, "Ti": 4.61, "Y": 4.11}}, "run_times": ["r²SCAN+rVV10 relaxation, perturbation theory with a field and Allen–Feldman sums in our DFT code (100 atoms): 803 s on 16 vCPUs (AMD EPYC)."]}